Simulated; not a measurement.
{"reaction": "Pd(hfac)2 + HF → PdF(hfac) + Hhfac", "what": "Exchange of hfac in bis(hexafluoroacetylacetonato)palladium with HF, in the gas", "ligands": {"hfac": "hexafluoroacetylacetonato"}, "about": "Each species is calculated as one uncharged molecule in vacuum, in its lowest form found, whatever its form in a real solid, liquid or vapour. Molecules are chosen to fill series, and some have never been made.", "series": ["Exchange of hfac in Pd(hfac)2 with a co-reactant, in the gas"], "method": {"program": "The DFT code, in Gaussian basis sets, with all electrons and scalar relativity (X2C).", "structures": "Shapes, conformers and spins were searched with the learned potential OrbMol-v2. The lowest few of each spin were then relaxed in PBE0-D3(BJ), which also gave the harmonic vibrations. That used x2c-TZVPPall on C and H, and the energies' basis on other atoms.", "energies": "Single points on those structures, each with a search for lower electronic states, in x2c-TZVPPall (quadruple zeta from K on) with added diffuse functions, and with no counterpoise correction. Open shells are unrestricted, and so is a singlet where that lowers it. Each species has the spin that is lowest in ωB97M-V, which is the main method. ωB97M(2) is a double hybrid. Its second-order term can fail badly for a partly filled d shell, above all in the first row.", "thermal_terms": "An ideal gas at 1 bar, of rigid rotors with PBE0-D3(BJ)'s unscaled harmonic vibrations. The entropy of modes under about 100 cm⁻¹ is damped by Grimme's formula. Only one conformer counts, so entropies and free energies of floppy molecules are rough. All the methods share these terms, and the spin–orbit shift.", "charges_and_bond_orders": "Intrinsic charges and spin populations come from the DFT code's own form of intrinsic atomic orbitals, and bond orders are Wiberg–Mayer indices in similar orbitals.", "spin_orbit_coupling": "Its shift is that of self-consistent two-component PBE0, in a triple-zeta basis with spin–orbit core potentials on heavy atoms. A light degenerate radical has its first-order lowering instead, and a free F, Cl or Br atom has its hydride's shift plus that lowering (an atom's from the DFT code's built-in PBE atom)."}, "check_against_measurements": "This reaction counts as unchecked, as the check had too few cases like it. On 30 measured exchange enthalpies (nearly all the mean, per ligand, of replacing all of a centre's halides, methyls or hydrides with HF or water), ωB97M-V is off by a mean of 5 kJ/mol (11%), and passes the marks that were set beforehand.", "check_of_the_search": "Of 139 random reactions that were searched again, with 2.5 times the effort and other random starts, 0 of 263 species and 2 of 32 saddles came out over 4 kJ/mol lower. The largest fall in a barrier was 41 kJ/mol (13%). The reaction enthalpies moved by a mean of 0.1 kJ/mol (0.04%). That leaves out 1 whose repeat hadn't ended.", "products_less_reactants": {"enthalpy_at_298_K_kJ_per_mol": {"ωB97M-V": 169.5, "PBE0-D3(BJ)": 173.2, "r²SCAN-D4": 181.4, "ωB97M(2)": 188.0}, "agreement": "The 4 values agree on its sign. They span 19 kJ/mol, or 11% of ωB97M-V's.", "its_parts_kJ_per_mol": {"ωB97M-V electronic energy": 169.5, "spin–orbit shift": -0.8, "PBE0-D3(BJ) zero-point energy": 5.5, "heating to 298 K": -4.7}, "PBE0-D3(BJ)_entropy_at_298_K_J_per_mol_K": 80, "ωB97M-V_Gibbs_energy_at_1_bar_kJ_per_mol": {"298 K": 145, "500 K": 127, "700 K": 110}, "D3(BJ)_dispersion's_part_of_PBE0's_value_kJ_per_mol": 10.0}, "barrier": {"path": "One step, in the reactant's spin, in which one molecule of the co-reactant binds to the centre, and passes a hydrogen to the leaving ligand's donor atom. No other mechanism was searched, and one may be faster. Any complex of the two reactants isn't calculated here. Where a Lewis acid meets a base such as NH3 or H2O, the barrier from their complex can be higher by 100 kJ/mol or more.", "search": "It's the lowest found in 24 tries with the learned potential OrbMol-v2, refined in PBE0-D3(BJ). Only the potential's own saddle, which lies close by, was followed downhill to both sides.", "check_against_measurements": "This kind of step is unchecked, as the check had no such case. A check on 9 measured activation energies (of β-hydride elimination from alkyls of B, Al and Ga, and of the decay of SiH4, Si2H6 and GeH4) missed its marks, as only 5 gave a saddle in PBE0. With ωB97M-V added for such saddles, 9 of the same cases give one, and ωB97M-V is off by a mean of 10 kJ/mol (6.3%), and most on Si2H6, whose saddle lies under its products. Its changes between like molecules are 83% off, and too few are clear for a verdict.", "notes": ["In enthalpy the saddle lies below the separate products, so parting those takes more than this barrier."], "from_the_separate_reactants_to_the_saddle_without_tunnelling": {"enthalpy_at_298_K_kJ_per_mol": {"ωB97M-V": 63.9, "PBE0-D3(BJ)": 67.5, "r²SCAN-D4": 61.7, "ωB97M(2)": 73.9}, "agreement": "The 4 values agree on its sign. They span 12 kJ/mol, or 19% of ωB97M-V's.", "its_parts_kJ_per_mol": {"ωB97M-V electronic energy": 64.0, "spin–orbit shift": -0.5, "PBE0-D3(BJ) zero-point energy": 4.5, "heating to 298 K": -4.1}, "PBE0-D3(BJ)_entropy_at_298_K_J_per_mol_K": -124, "ωB97M-V_Gibbs_energy_at_1_bar_kJ_per_mol": {"298 K": 101, "500 K": 127, "700 K": 154}, "D3(BJ)_dispersion's_part_of_PBE0's_value_kJ_per_mol": -6.6}, "saddle_in_PBE0-D3(BJ)": {"imaginary_wavenumber_cm⁻¹": 131, "breaking": [{"bond": "F–H", "length_Å": 0.958, "order": 0.6}, {"bond": "Pd–O", "length_Å": 2.512, "order": 0.09}], "forming": [{"bond": "O–H", "length_Å": 1.567, "order": 0.16}, {"bond": "Pd–F", "length_Å": 2.322, "order": 0.13}], "moving_hydrogen's_intrinsic_charge_e": 0.47, "centre's_intrinsic_charge_e": 0.97, "atoms_Å": "Pd 0.000 0.000 0.000; F -4.403 1.976 2.044; C -4.427 0.965 1.176; F -5.491 1.124 0.389; F -4.586 -0.168 1.859; C -3.096 0.914 0.396; O -2.093 0.809 1.129; C -3.159 0.996 -0.996; C -2.075 0.906 -1.859; C -2.330 1.154 -3.360; F -1.577 2.167 -3.782; F -2.006 0.070 -4.060; F -3.602 1.449 -3.623; O -0.865 0.634 -1.657; H -4.124 1.163 -1.444; F 2.199 -3.119 -2.623; C 1.539 -3.617 -1.584; F 2.268 -4.600 -1.060; F 0.395 -4.136 -2.018; C 1.252 -2.503 -0.562; O 0.559 -1.580 -1.056; C 1.759 -2.624 0.725; C 1.548 -1.663 1.705; C 2.153 -1.875 3.102; F 2.814 -3.027 3.190; F 1.189 -1.879 4.017; F 2.998 -0.888 3.382; O 0.906 -0.586 1.625; H 2.340 -3.496 0.974; F -0.036 2.104 0.981; H -0.930 1.857 1.218"}}, "rates": {"method": "Transition-state theory for this one path, with no tunnelling or recrossing, for a free precursor molecule in 100 Pa of the co-reactant. It's capped where the step or its reverse would outrun the collisions of hard spheres 5 Å across. Where the two bind by over about 90 kJ/mol, most of the precursor can be held as their complex, and reacts more slowly than this. It's the forward rate alone, in the high-pressure limit, so a small molecule at a reactor's pressure can be far slower, and a surface far faster. The rates aren't checked against measurements, and an error of 10 kJ/mol changes one 8-fold at 300 °C. The methods share their entropies, whose error can be tenfold too, and isn't in the spread.", "200 °C": {"log10_of_the_rate_per_s": {"ωB97M-V": -7.8, "PBE0-D3(BJ)": -8.2, "r²SCAN-D4": -9.1, "ωB97M(2)": -9.9}, "spread_across_methods_in_powers_of_ten": 2.0, "in_ωB97M-V": {"set_by": "the products' parting", "ΔH_kJ_per_mol": 167, "log10_of_the_prefactor_of_exp(−ΔH/RT)_per_s": 10.6}}, "300 °C": {"log10_of_the_rate_per_s": {"ωB97M-V": -4.5, "PBE0-D3(BJ)": -4.9, "r²SCAN-D4": -5.6, "ωB97M(2)": -6.2}, "spread_across_methods_in_powers_of_ten": 1.7, "in_ωB97M-V": {"set_by": "the products' parting", "ΔH_kJ_per_mol": 166, "log10_of_the_prefactor_of_exp(−ΔH/RT)_per_s": 10.6}}, "400 °C": {"log10_of_the_rate_per_s": {"ωB97M-V": -2.3, "PBE0-D3(BJ)": -2.5, "r²SCAN-D4": -3.2, "ωB97M(2)": -3.7}, "spread_across_methods_in_powers_of_ten": 1.4, "in_ωB97M-V": {"set_by": "the products' parting", "ΔH_kJ_per_mol": 165, "log10_of_the_prefactor_of_exp(−ΔH/RT)_per_s": 10.5}}}, "species": [{"species": "Pd(hfac)2", "name": "bis(hexafluoroacetylacetonato)palladium", "formula": "C10H2F12O4Pd", "spin": "singlet", "spins_tried": ["singlet", "triplet"], "starts_relaxed": {"by the learned potential": 38, "by DFT, until clearly higher": 6}, "in_PBE0-D3(BJ)": {"bonds_to_the_centre": [{"ligand": "hfac", "count": 2, "binds": "by 2 of its 2 possible donor atoms", "distances_Å": {"Pd–O": [1.975, 1.976]}, "sum_of_those_bonds'_orders": 0.8, "ligand's_intrinsic_charge_e": -0.46}], "angles_degrees": {"O–Pd–O": [86, 94, 180]}, "centre's_charge_e": {"intrinsic": 0.92, "Bader": 1.04}, "dipole_moment_D": 0.0, "highest_filled_level_eV": -7.88, "orbital_gap_eV": 4.67, "zero_point_energy_kJ_per_mol": 358.6, "entropy_at_298_K_J_per_mol_K": 698, "strongest_harmonic_infrared_bands_[cm⁻¹,km/mol]": [[1213, 982], [1242, 995], [1280, 921], [1527, 438], [1679, 716]], "atoms_Å": "Pd 0.000 0.000 0.000; F -2.475 3.151 2.306; C -3.190 2.307 1.568; F -4.187 2.990 1.007; F -3.720 1.388 2.371; C -2.288 1.631 0.522; O -1.348 0.990 1.051; C -2.588 1.789 -0.826; C -1.826 1.212 -1.834; C -2.236 1.443 -3.298; F -1.248 2.041 -3.957; F -2.490 0.278 -3.887; F -3.324 2.205 -3.402; O -0.801 0.495 -1.737; H -3.445 2.381 -1.099; F 3.728 -1.382 -2.365; C 3.193 -2.303 -1.568; F 4.186 -2.992 -1.007; F 2.479 -3.142 -2.314; C 2.289 -1.630 -0.523; O 1.349 -0.989 -1.051; C 2.588 -1.789 0.825; C 1.826 -1.213 1.834; C 2.235 -1.446 3.298; F 3.328 -2.201 3.401; F 1.249 -2.054 3.953; F 2.481 -0.281 3.891; O 0.801 -0.496 1.737; H 3.445 -2.381 1.098"}}, {"species": "HF", "name": "hydrogen fluoride", "formula": "HF", "smiles": "F", "spin": "singlet"}, {"species": "PdF(hfac)", "name": "fluoro(hexafluoroacetylacetonato)palladium", "formula": "C5HF7O2Pd", "spin": "singlet", "spins_tried": ["singlet", "triplet"], "starts_relaxed": {"by the learned potential": 50, "by DFT, until clearly higher": 6}, "in_PBE0-D3(BJ)": {"bonds_to_the_centre": [{"ligand": "F", "count": 1, "distances_Å": {"Pd–F": 1.87}, "bond_order": 0.54, "relaxed_force_constant_N_per_m": 369, "ligand's_intrinsic_charge_e": -0.6}, {"ligand": "hfac", "count": 1, "binds": "by 2 of its 2 possible donor atoms", "distances_Å": {"Pd–O": [1.965, 1.971]}, "sum_of_those_bonds'_orders": 0.91, "ligand's_intrinsic_charge_e": -0.41}], "angles_degrees": {"F–Pd–O": [92, 173], "O–Pd–O": [95]}, "centre's_charge_e": {"intrinsic": 1.01, "Bader": 1.08}, "dipole_moment_D": 3.34, "highest_filled_level_eV": -8.15, "orbital_gap_eV": 3.96, "zero_point_energy_kJ_per_mol": 183.9, "entropy_at_298_K_J_per_mol_K": 506, "strongest_harmonic_infrared_bands_[cm⁻¹,km/mol]": [[1210, 247], [1219, 262], [1246, 450], [1275, 459], [1515, 220]], "atoms_Å": "Pd 0.000 0.000 0.000; F -1.082 0.200 1.512; F 1.358 4.513 -2.252; C 0.672 3.981 -1.241; F 1.168 4.460 -0.106; F -0.594 4.367 -1.350; C 0.751 2.442 -1.239; O 0.101 1.947 -0.285; C 1.489 1.809 -2.231; C 1.616 0.428 -2.310; C 2.452 -0.183 -3.445; F 1.691 -0.985 -4.186; F 3.449 -0.901 -2.936; F 2.973 0.747 -4.241; O 1.122 -0.441 -1.551; H 1.983 2.416 -2.971"}}, {"species": "Hhfac", "name": "hexafluoroacetylacetone (enol)", "formula": "C5H2F6O2", "smiles": "O=C(/C=C(\\O)C(F)(F)F)C(F)(F)F", "spin": "singlet"}], "run_times": ["search over shapes, conformers and spins, with the learned potential OrbMol-v2, 4 runs (2 to 29 atoms): 10 to 231 s each on 4 vCPUs (AMD EPYC, Intel Xeon).", "PBE0-D3(BJ) relaxations and vibrations, in the DFT code (29 atoms): 1,895 s on 16 vCPUs (AMD EPYC).", "single points in four functionals, with PBE0's charges and bond orders, in the DFT code, 2 runs (29 to 31 atoms): 736 to 951 s each on 16 vCPUs (AMD EPYC).", "PBE0-D3(BJ) relaxations and vibrations, in the DFT code (2 atoms): 4 s on 4 vCPUs (AMD EPYC).", "single points in four functionals, with PBE0's charges and bond orders, in the DFT code (2 atoms): 9 s on 4 vCPUs (AMD EPYC).", "PBE0-D3(BJ) relaxations and vibrations, in the DFT code, 2 runs (15 to 16 atoms): 81 to 1,955 s each on 8 vCPUs (AMD EPYC).", "single points in four functionals, with PBE0's charges and bond orders, in the DFT code, 2 runs (15 to 16 atoms): 58 to 1,046 s each on 8 vCPUs (AMD EPYC).", "PBE0 single points without and with spin–orbit coupling, in the DFT code, 2 runs (29 to 31 atoms): 55 to 125 s each on 16 vCPUs (AMD EPYC).", "PBE0 single points without and with spin–orbit coupling, in the DFT code (2 atoms): 3 s on 4 vCPUs (AMD EPYC).", "PBE0 single points without and with spin–orbit coupling, in the DFT code, 2 runs (15 to 16 atoms): 8 to 93 s each on 8 vCPUs (AMD EPYC).", "search for the saddle point, with the learned potential OrbMol-v2 (31 atoms): 641 s on 4 vCPUs (AMD EPYC).", "PBE0-D3(BJ) saddle search and vibrations, in the DFT code (31 atoms): 632 s on 16 vCPUs (AMD EPYC)."]}